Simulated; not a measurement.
{"formula": "Tl3TiF6", "space_group": "Immm", "property": "infrared spectrum", "method": {"name": "r²SCAN+U (U = 1.4 eV on Ti), from the harmonic vibrations at Γ and the Born charges, with those charges from Berry phases, and with the electronic permittivity in HSE06", "program": "dft", "known_error": "In our tests of r²SCAN on 200 measured infrared and Raman lines of 41 crystals, half of the frequencies were within 1.6% and nine in ten within 7%, soft ones worst, but no intensity was compared with a measurement; none of those tests was on a magnet."}, "notes": ["In our tests HSE06's electronic permittivity was 5% below the measured one in MnO, and 7 to 25% below PBEsol+U's in four oxides.", "By symmetry, the optical modes are 4Ag + 2B1g + 3B2g + 3B3g, seen in Raman spectra alone; 4B1u + 5B2u + 5B3u, seen in infrared spectra alone; and Au, seen in neither.", "Only a few kinds of bond are examined in naming a mode's motion, so it may also stretch others.", "The lines are at their harmonic, transverse frequencies, and a negative one is imaginary. Stability away from Γ wasn't calculated. Intensities are areas, averaged over directions and for a mole of the formula as it's written. A relative one has the largest as 100, and is null where symmetry forbids the line. Brackets give the direction of the field that is absorbed. Only the main shares of the kinetic energy are given.", "The values leave out spin–orbit coupling.", "The remaining notes are on the crystal's structure and ground state.", "In our tests on five chlorides and bromides, the gap in r²SCAN with a U was up to 1.5 eV too narrow. We have tested no fluoride, whose gap may be several eV too narrow.", "With spin–orbit coupling a gap in r²SCAN+U is usually too narrow, so it needn't be nearer the real one than the gap without.", "r²SCAN+U can choose the wrong magnetic order, or give one to a crystal that really has none.", "A U can give moments to a compound with one d electron that really has none, as it does the metal SrVO₃, and VO₂, whose ions really pair.", "With a U, an order of the d orbitals can distort a crystal far more than it really does."], "caution": "Some of these results are doubtful; see the notes after them.", "structure": {"cell": {"a": 5.97, "b": 7.056, "c": 9.308}, "sites": [["Tl", "2a", 0, 0, 0], ["Tl", "4j", 0.5, 0, 0.2869], ["Ti", "2c", 0.5, 0.5, 0], ["F", "4i", 0, 0, 0.2856], ["F", "8n", 0.2518, 0.3158, 0]], "relaxed_in": "r²SCAN+U (U = 1.4 eV on Ti)", "starting_structure": "a calculated one from the Materials Project"}, "values": {"infrared_active_lines": 14, "strongest_line_cm-1": null, "as_calculated_for_the_unstable_structure": {"strongest_line_cm-1": 473, "its_intensity_km_per_mol": 912, "total_intensity_km_per_mol": 3312, "highest_polar_longitudinal_frequency_cm-1": 559, "lines": [{"frequency_cm-1": -120, "symmetry": "B1g", "relative_intensity": null, "raman_active": true, "kinetic_energy": "F 100%", "motion": "turns TiF₆ groups"}, {"frequency_cm-1": -56, "symmetry": "B3g", "relative_intensity": null, "raman_active": true, "kinetic_energy": "F 88%", "motion": "turns TiF₆ groups"}, {"frequency_cm-1": -24, "symmetry": "B2g", "relative_intensity": null, "raman_active": true, "kinetic_energy": "F 77%, Tl 23%", "motion": "turns TiF₆ groups"}, {"frequency_cm-1": 6, "symmetry": "B2u (∥ b)", "relative_intensity": 8, "raman_active": false, "kinetic_energy": "Tl 51%, F 34%, Ti 16%"}, {"frequency_cm-1": 24, "symmetry": "B3g", "relative_intensity": null, "raman_active": true, "kinetic_energy": "Tl 85%, F 15%"}, {"frequency_cm-1": 24, "symmetry": "B3u (∥ a)", "relative_intensity": 29, "raman_active": false, "kinetic_energy": "F 51%, Tl 46%"}, {"frequency_cm-1": 39, "symmetry": "B2g", "relative_intensity": null, "raman_active": true, "kinetic_energy": "Tl 75%, F 25%"}, {"frequency_cm-1": 51, "symmetry": "B3u (∥ a)", "relative_intensity": 10, "raman_active": false, "kinetic_energy": "Tl 71%, F 27%"}, {"frequency_cm-1": 57, "symmetry": "B1u (∥ c)", "relative_intensity": 0, "raman_active": false, "kinetic_energy": "Tl 98%"}, {"frequency_cm-1": 59, "symmetry": "Ag", "relative_intensity": null, "raman_active": true, "kinetic_energy": "Tl 100%"}, {"frequency_cm-1": 75, "symmetry": "B2u (∥ b)", "relative_intensity": 15, "raman_active": false, "kinetic_energy": "Tl 67%, F 28%"}, {"frequency_cm-1": 88, "symmetry": "B1u (∥ c)", "relative_intensity": 28, "raman_active": false, "kinetic_energy": "F 62%, Tl 22%, Ti 16%", "motion": "shifts TiF₆ groups"}, {"frequency_cm-1": 112, "symmetry": "B3g", "relative_intensity": null, "raman_active": true, "kinetic_energy": "F 96%", "motion": "bends TiF₆ groups"}, {"frequency_cm-1": 118, "symmetry": "B2u (∥ b)", "relative_intensity": 3, "raman_active": false, "kinetic_energy": "F 98%", "motion": "bends TiF₆ groups"}, {"frequency_cm-1": 141, "symmetry": "Au", "relative_intensity": null, "raman_active": false, "kinetic_energy": "F 100%", "motion": "bends TiF₆ groups"}, {"frequency_cm-1": 145, "symmetry": "B3u (∥ a)", "relative_intensity": 0, "raman_active": false, "kinetic_energy": "F 93%", "motion": "bends TiF₆ groups"}, {"frequency_cm-1": 178, "symmetry": "B2g", "relative_intensity": null, "raman_active": true, "kinetic_energy": "F 98%", "motion": "bends TiF₆ groups"}, {"frequency_cm-1": 202, "symmetry": "B1g", "relative_intensity": null, "raman_active": true, "kinetic_energy": "F 100%", "motion": "stretches Ti–F antisymmetrically"}, {"frequency_cm-1": 225, "symmetry": "B2u (∥ b)", "relative_intensity": 3, "raman_active": false, "kinetic_energy": "F 71%, Ti 28%", "motion": "bends TiF₆ groups"}, {"frequency_cm-1": 238, "symmetry": "Ag", "relative_intensity": null, "raman_active": true, "kinetic_energy": "F 100%", "motion": "bends TiF₆ groups"}, {"frequency_cm-1": 248, "symmetry": "B1u (∥ c)", "relative_intensity": 1, "raman_active": false, "kinetic_energy": "F 77%, Ti 22%", "motion": "bends TiF₆ groups"}, {"frequency_cm-1": 266, "symmetry": "B3u (∥ a)", "relative_intensity": 5, "raman_active": false, "kinetic_energy": "F 65%, Ti 34%", "motion": "bends TiF₆ groups"}, {"frequency_cm-1": 405, "symmetry": "Ag", "relative_intensity": null, "raman_active": true, "kinetic_energy": "F 100%", "motion": "stretches Ti–F antisymmetrically"}, {"frequency_cm-1": 434, "symmetry": "B2u (∥ b)", "relative_intensity": 71, "raman_active": false, "kinetic_energy": "F 55%, Ti 45%", "motion": "stretches Ti–F antisymmetrically"}, {"frequency_cm-1": 451, "symmetry": "B1u (∥ c)", "relative_intensity": 88, "raman_active": false, "kinetic_energy": "Ti 55%, F 45%", "motion": "stretches Ti–F antisymmetrically"}, {"frequency_cm-1": 473, "symmetry": "B3u (∥ a)", "relative_intensity": 100, "raman_active": false, "kinetic_energy": "F 50%, Ti 49%", "motion": "stretches Ti–F antisymmetrically"}, {"frequency_cm-1": 516, "symmetry": "Ag", "relative_intensity": null, "raman_active": true, "kinetic_energy": "F 100%", "motion": "stretches Ti–F symmetrically"}]}}, "ground_state": {"method": "r²SCAN+U", "program": "dft", "energy_above_hull_meV_per_atom": 51, "magnetic_order": "ferromagnetic", "kind_of_order_is_decided_in_this_method": false}, "notes_on_the_results": {"notes": ["The second strongest line, at 451 cm⁻¹, is 88% as strong as the strongest, so a small error could make them change places. No line or strength counts as a value, since the structure is unstable.", "The Born charges, as means over directions and each element's atoms, are 1.71 for Tl, 3.73 for Ti and −1.48 for F. A line's dipole needn't follow from the mean Born charges, since their principal values run from 1.17 to 2.30 for Tl, from 3.14 to 4.52 for Ti and from −2.28 to −0.74 for F.", "An imaginary frequency means that in r²SCAN+U the crystal would distort along that vibration. Moving the atoms along the vibration at 120i cm⁻¹ would lower the space group to C2/m.", "The polar mode at 6 cm⁻¹ is so soft that a small error in the forces would move it far.", "The remaining notes are on the crystal's structure and ground state.", "The crystal's relaxation began in space group Fm-3m with 10 atoms in the primitive cell, and didn't keep that symmetry.", "Another structure of this formula, one from the Materials Project in space group Immm too but with its atoms arranged differently, lies 6 meV per atom below the crystal.", "The magnetic order is undecided, since the lowest states are too close to rank with confidence."]}, "run_times": {"this_property": ["r²SCAN+U finite-difference Γ-point phonons with their ground state (10 atoms, 128 k-points, spin-polarised): 2.2 min on 16 vCPUs (AMD EPYC).", "r²SCAN+U single point with Berry-phase polarisation, 16 runs (10 atoms, 7×7×7 k-mesh, spin-polarised): 12 to 47 s each on 16 vCPUs (AMD EPYC), summing to 6.5 min.", "HSE06 single point (10 atoms, 45 k-points, spin-polarised): 94 s on 16 vCPUs (AMD EPYC).", "HSE06 DFPT permittivity and Born charges with their ground state (10 atoms, 45 k-points, further k-points of its own for the field's response, spin-polarised): 4.3 min on 32 vCPUs (AMD EPYC).", "Together these used 5.0 vCPU-hours."]}}